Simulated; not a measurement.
{"formula": "Y2Ir3Si", "space_group": "R-3m", "property": "plasma frequency and Fermi velocity", "method": {"name": "r²SCAN", "program": "The DFT code and BoltzTraP2 26.3.1", "known_error": "In our tests on 28 metals, its plasma frequencies missed the measured ones by 13% in the median and were mostly too high, most of all in the magnets Fe and FeSn, at 1.7 and 2.6 times the measured."}, "notes": ["BoltzTraP2 interpolated the bands from 1652 irreducible k-points. The sums over the Fermi surface are at 300 K, without spin–orbit coupling. The plasma frequency is Drude's, unscreened. All electrons are taken to have one mean free path λ, which isn't calculated. Correlations that make electrons heavier are left out."], "caution": "The crystal's structure or ground state is in some doubt; see the notes after the results.", "structure": {"cell": {"a": 5.536, "c": 11.758}, "sites": [["Y", "6c", 0, 0, 0.374], ["Ir", "9d", 0.5, 0, 0.5], ["Si", "3a", 0, 0, 0]], "relaxed_in": "r²SCAN", "starting_structure": "a calculated one, made by putting other elements into a structure from the Materials Project or the Crystallography Open Database and relaxing it with the learned potential PET-OMat"}, "values": {"plasma_frequency_eV": 4.41, "rms_fermi_velocity_1e5_m_per_s": 4.73, "resistivity_times_mean_free_path_1e-16_ohm_m2": 12.6, "lowest_plasma_frequency_eV": 3.8, "highest_plasma_frequency_eV": 5.43, "resistivity_times_mean_free_path_along_best_axis_1e-16_ohm_m2": 8.44, "resistivity_times_mean_free_path_along_worst_axis_1e-16_ohm_m2": 16.8}, "ground_state": {"method": "r²SCAN", "program": "dft", "energy_above_hull_meV_per_atom": 22, "magnetic_order": "none"}, "notes_on_the_results": {"notes": ["The plasma frequency is 3.80 eV in the ab plane and 5.43 along c, with a root mean square of 4.41. On their own k-mesh, these sums have 0.58 states per eV and atom at the Fermi level.", "The resistivity times λ is 16.8 × 10⁻¹⁶ Ω m² in the ab plane and 8.44 along c, with a harmonic mean of 12.6.", "The remaining notes are on the crystal's structure and ground state.", "Learned potentials relaxed some other structures of this formula and put them higher, and DFT didn't calculate them, so one may still be lower."]}, "run_times": {"this_property": ["r²SCAN single point with band energies, 2 runs (6 atoms, 484 k-points): 11 s (bands at 85 k-points) and 17 s (bands at 231 k-points) on 4 vCPUs (AMD EPYC).", "r²SCAN single point with band energies, 5 runs (6 atoms, 484 k-points): from 9 s (bands at 320 k-points) to 22 s (bands at 1,652 k-points) on 16 vCPUs (AMD EPYC), summing to 64 s.", "BoltzTraP2, band interpolation and Boltzmann transport, 4 runs (6 atoms, 5 bands): from 3 s (85 irreducible k-points) to 19 s (1,652 irreducible k-points) on 4 vCPUs (AMD EPYC), summing to 32 s.", "Together these used 21 vCPU-minutes."]}}